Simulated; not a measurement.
{"material": "amorphous Si₀.₈Ta₀.₂O₂.₁ on 4H-SiC", "family": "amorphous insulators on GaN and silicon carbide", "design": {"channel": "4H-SiC", "host": "Si", "guest": "Ta", "share": 0.2, "nitrogen": 0}, "what": "one cell of amorphous Si₀.₈Ta₀.₂O₂.₁", "formula": "Ta8O84Si32", "method": "Quenched from the melt with the learned potential PET-MAD, which also gave the vibrations, and relaxed with its cell in r²SCAN (our DFT code). The gap with vibrations is from one snapshot, so its difference from the gap at rest is noisy. A gap is at Γ. It passes over one filled level for every 20 anions, and up to as many empty ones that are spread over fewer than ten atoms. The optical permittivity is from r²SCAN in VASP.", "check_against_measurements": {"summary": "Barriers for holes were compared with 18 photoemission values from three groups, mostly of simple oxides on GaN. A change of insulator within one group's values was 0.63 eV off, against 1.03 eV for predicting no change, but among the metal oxides alone it was hardly better than predicting no change. Barriers for electrons failed the same check (1.6 eV off, no better than no change), and oxynitrides, the interface's own dipole and the other properties are unchecked.", "properties": {"barrier for holes": {"bar": "missed, with an error in a change of 0.63 eV, where 0.5 was allowed and predicting no change gives 1.03", "least_change_taken_as_resolved": "0.65 eV"}}, "failed": {"barrier for electrons": "an error in a change of 1.63 eV, against a bar of 0.50 and 1.60 for predicting no change"}}, "known_limit": "Against 12 measured cases on GaN and SiC, ten of this method's conduction edges were within about 0.8 eV, as often high as low. MgO's was about 3 eV too low, and that of an oxide of Al and Ti 1.5 eV too high. So a change in the barrier for electrons between insulators was no better than predicting none.", "caveats": ["By our own rule, a cell is partly crystallised if its cations' strongest Bragg peak is over half a perfect crystal's. Glassy ones have 0.15 to 0.4 of it, and some lie between.", "The hybrid's gaps of these glasses can miss those of real films by about 2 eV either way. Silica's is 9.9 eV against a measured 8.9 (Afanas'ev and Stesmans, 2000), and MgO's barriers on GaN are 2.3 eV for holes and 0.1 for electrons, against a measured 1.2 and 2.8 (Supardan and colleagues, 2019)."], "quench_ps": 13.8, "partly_crystallised": false, "density_g_cm3": 3.323, "optical_permittivity_zz": 2.497, "gap_ev": {"r2scan": 5.026, "hse06": 6.223, "dielectric_dependent_pbe0": 8.525, "dielectric_dependent_pbe0_with_vibrations": 8.305}, "cations": {"Si": {"anions_around": 4.0, "median_bond_angstrom": 1.623}, "Ta": {"anions_around": 5.5, "median_bond_angstrom": 1.943}}, "largest_force_left_ev_angstrom": 0.034, "structure_from_learned_potential": {"lattice_angstrom": [[12.278, 0.0, 0.0], [0.0, 12.278, 0.0], [0.0, 0.0, 12.278]], "sites_fractional": [["O", 0.2799, 0.6956, 0.9601], ["O", 0.0202, 0.5027, 0.3012], ["O", 0.4, 0.4805, 0.9142], ["O", 0.4497, 0.1641, 0.7649], ["Si", 0.4397, 0.3943, 0.4066], ["O", 0.3473, 0.2685, 0.9196], ["Si", 0.0374, 0.3297, 0.677], ["O", 0.6903, 0.1174, 0.9217], ["Si", 0.3824, 0.1486, 0.8763], ["O", 0.1815, 0.6245, 0.342], ["O", 0.6131, 0.5752, 0.2026], ["O", 0.7548, 0.4223, 0.5458], ["Si", 0.8322, 0.4511, 0.6481], ["O", 0.5923, 0.6472, 0.4012], ["Si", 0.5899, 0.0357, 0.9352], ["O", 0.2602, 0.6982, 0.5668], ["Si", 0.7067, 0.3987, 0.8416], ["Si", 0.9388, 0.6471, 0.0415], ["Si", 0.0208, 0.9567, 0.5943], ["Si", 0.2294, 0.7338, 0.2947], ["O", 0.0933, 0.9453, 0.902], ["O", 0.0886, 0.2985, 0.3535], ["Ta", 0.0939, 0.1748, 0.4502], ["Si", 0.9927, 0.3753, 0.3106], ["O", 0.3871, 0.1429, 0.1697], ["Si", 0.346, 0.0904, 0.457], ["O", 0.8948, 0.3635, 0.3981], ["O", 0.7506, 0.5062, 0.3464], ["Si", 0.0571, 0.602, 0.3768], ["O", 0.9604, 0.34, 0.1893], ["O", 0.4473, 0.1196, 0.3774], ["Si", 0.7107, 0.2211, 0.2574], ["O", 0.3234, 0.9604, 0.4659], ["O", 0.1637, 0.8403, 0.3459], ["O", 0.7075, 0.0129, 0.4701], ["O", 0.2881, 0.5961, 0.7729], ["Ta", 0.7155, 0.1283, 0.5653], ["Si", 0.1694, 0.7588, 0.6455], ["O", 0.0883, 0.8437, 0.5901], ["O", 0.7173, 0.2776, 0.7904], ["O", 0.4138, 0.9274, 0.1175], ["O", 0.7689, 0.7065, 0.281], ["Ta", 0.3684, 0.6888, 0.6827], ["Si", 0.2827, 0.9002, 0.3576], ["O", 0.7844, 0.1147, 0.2846], ["O", 0.7667, 0.4797, 0.7576], ["O", 0.2257, 0.7263, 0.1638], ["O", 0.5828, 0.4397, 0.8397], ["O", 0.2302, 0.0262, 0.0615], ["O", 0.046, 0.6254, 0.9614], ["O", 0.0966, 0.0535, 0.5509], ["Si", 0.8381, 0.7934, 0.872], ["O", 0.4089, 0.6206, 0.131], ["O", 0.7479, 0.087, 0.7104], ["O", 0.3873, 0.3272, 0.5072], ["O", 0.9918, 0.0911, 0.365], ["O", 0.6109, 0.9572, 0.04], ["O", 0.5881, 0.2241, 0.5867], ["O", 0.8442, 0.7037, 0.9675], ["O", 0.067, 0.5689, 0.5019], ["O", 0.0923, 0.6607, 0.6966], ["Ta", 0.1892, 0.5783, 0.9063], ["Si", 0.5385, 0.6377, 0.1156], ["O", 0.8758, 0.8879, 0.2979], ["O", 0.5847, 0.9586, 0.8268], ["Ta", 0.8631, 0.3782, 0.0748], ["O", 0.96, 0.3192, 0.9719], ["O", 0.3962, 0.5206, 0.3872], ["Si", 0.2893, 0.6453, 0.0834], ["O", 0.4764, 0.8115, 0.6939], ["O", 0.0642, 0.2629, 0.7864], ["O", 0.2389, 0.1534, 0.4122], ["O", 0.5548, 0.4441, 0.4593], ["O", 0.0869, 0.4519, 0.6819], ["O", 0.9066, 0.3438, 0.669], ["O", 0.2719, 0.0757, 0.8639], ["O", 0.9452, 0.726, 0.1501], ["O", 0.2073, 0.4272, 0.8697], ["Si", 0.7688, 0.3969, 0.4167], ["Si", 0.0386, 0.5623, 0.6282], ["Si", 0.7648, 0.1584, 0.8216], ["Si", 0.1707, 0.0458, 0.9451], ["O", 0.0844, 0.2681, 0.5724], ["O", 0.4715, 0.0915, 0.9563], ["O", 0.5886, 0.1808, 0.2263], ["Si", 0.3319, 0.3824, 0.8535], ["Ta", 0.8579, 0.0167, 0.3855], ["O", 0.8659, 0.9234, 0.904], ["Si", 0.5015, 0.5699, 0.4596], ["O", 0.9726, 0.7021, 0.3593], ["O", 0.5643, 0.7668, 0.1338], ["Si", 0.3297, 0.0248, 0.1475], ["O", 0.3744, 0.3599, 0.7287], ["O", 0.7187, 0.777, 0.8149], ["O", 0.3683, 0.1279, 0.5805], ["Si", 0.9826, 0.9185, 0.833], ["Ta", 0.4425, 0.2502, 0.6341], ["O", 0.8935, 0.5287, 0.0827], ["Si", 0.001, 0.2212, 0.8934], ["O", 0.0852, 0.1456, 0.9592], ["O", 0.7566, 0.2961, 0.1581], ["O", 0.5049, 0.6437, 0.8037], ["O", 0.7541, 0.3995, 0.9626], ["O", 0.9147, 0.949, 0.5165], ["O", 0.4405, 0.3189, 0.2982], ["O", 0.2225, 0.5341, 0.054], ["Si", 0.8916, 0.7568, 0.2699], ["O", 0.9876, 0.9852, 0.72], ["O", 0.5701, 0.5914, 0.996], ["O", 0.2827, 0.9919, 0.2646], ["Si", 0.6823, 0.6116, 0.3095], ["O", 0.2584, 0.8021, 0.7323], ["O", 0.8426, 0.17, 0.5091], ["Si", 0.5139, 0.5406, 0.8879], ["Si", 0.517, 0.8678, 0.0652], ["O", 0.4611, 0.6165, 0.575], ["O", 0.4855, 0.8125, 0.9473], ["O", 0.6981, 0.2943, 0.3695], ["Ta", 0.5641, 0.8055, 0.8153], ["O", 0.9067, 0.5585, 0.6318], ["O", 0.3488, 0.7861, 0.3302], ["O", 0.9531, 0.7898, 0.8016], ["O", 0.8905, 0.1576, 0.8582], ["Si", 0.4642, 0.1914, 0.2664]]}, "structure_after_r2scan": {"lattice_angstrom": [[11.803, 0.115, 0.325], [0.115, 12.58, -0.192], [0.325, -0.192, 12.432]], "sites_fractional": [["O", 0.2842, 0.6808, 0.976], ["O", 0.0784, 0.4866, 0.2893], ["O", 0.3763, 0.4835, 0.9148], ["O", 0.4649, 0.164, 0.7614], ["Si", 0.4322, 0.3815, 0.4159], ["O", 0.3525, 0.2647, 0.9223], ["Si", 0.0435, 0.3474, 0.6727], ["O", 0.7015, 0.1026, 0.8968], ["Si", 0.3928, 0.1473, 0.8725], ["O", 0.1964, 0.6427, 0.3624], ["O", 0.6097, 0.5878, 0.2008], ["O", 0.7563, 0.4165, 0.5416], ["Si", 0.8246, 0.4535, 0.6468], ["O", 0.5713, 0.6347, 0.4079], ["Si", 0.5989, 0.0253, 0.9219], ["O", 0.2733, 0.7041, 0.5653], ["Si", 0.699, 0.4001, 0.849], ["Si", 0.929, 0.6402, 0.0476], ["Si", 0.0198, 0.9677, 0.5994], ["Si", 0.2198, 0.7477, 0.2983], ["O", 0.0933, 0.9563, 0.9061], ["O", 0.0773, 0.2748, 0.3357], ["Ta", 0.0768, 0.1823, 0.4567], ["Si", 0.0118, 0.3757, 0.2927], ["O", 0.3947, 0.1427, 0.173], ["Si", 0.342, 0.0931, 0.4623], ["O", 0.9044, 0.3945, 0.3787], ["O", 0.7265, 0.492, 0.3377], ["Si", 0.0762, 0.5854, 0.3741], ["O", 0.9762, 0.354, 0.1714], ["O", 0.4474, 0.1138, 0.3767], ["Si", 0.7306, 0.2083, 0.2607], ["O", 0.3096, 0.9686, 0.4577], ["O", 0.1464, 0.8524, 0.3486], ["O", 0.7278, 0.048, 0.4642], ["O", 0.2653, 0.5965, 0.7807], ["Ta", 0.7462, 0.1691, 0.543], ["Si", 0.1683, 0.7686, 0.632], ["O", 0.1101, 0.8696, 0.5811], ["O", 0.7103, 0.2808, 0.7993], ["O", 0.4081, 0.9353, 0.1123], ["O", 0.7641, 0.6955, 0.3026], ["Ta", 0.3604, 0.6841, 0.6931], ["Si", 0.2667, 0.9167, 0.3483], ["O", 0.8125, 0.1065, 0.2777], ["O", 0.7518, 0.4781, 0.758], ["O", 0.1974, 0.7237, 0.1733], ["O", 0.5686, 0.4379, 0.8554], ["O", 0.2285, 0.0467, 0.058], ["O", 0.041, 0.6135, 0.9663], ["O", 0.078, 0.0781, 0.5701], ["Si", 0.8429, 0.788, 0.8824], ["O", 0.3955, 0.6282, 0.156], ["O", 0.7667, 0.1173, 0.6821], ["O", 0.3798, 0.3148, 0.5143], ["O", 0.0195, 0.0627, 0.3615], ["O", 0.616, 0.9518, 0.0263], ["O", 0.5977, 0.2399, 0.5837], ["O", 0.8386, 0.7044, 0.9782], ["O", 0.0673, 0.5377, 0.4916], ["O", 0.0698, 0.6816, 0.6516], ["Ta", 0.1927, 0.5632, 0.9219], ["Si", 0.5274, 0.6464, 0.1223], ["O", 0.8847, 0.8669, 0.3072], ["O", 0.5894, 0.9449, 0.8173], ["Ta", 0.8614, 0.379, 0.073], ["O", 0.9596, 0.327, 0.9598], ["O", 0.3791, 0.5028, 0.4057], ["Si", 0.2759, 0.6408, 0.0996], ["O", 0.4775, 0.7959, 0.696], ["O", 0.0752, 0.2753, 0.7721], ["O", 0.2336, 0.1608, 0.4281], ["O", 0.55, 0.4326, 0.4627], ["O", 0.0808, 0.4711, 0.6872], ["O", 0.9055, 0.352, 0.6702], ["O", 0.2819, 0.0742, 0.8578], ["O", 0.9407, 0.714, 0.1561], ["O", 0.1944, 0.4136, 0.8815], ["Si", 0.7714, 0.3991, 0.4109], ["Si", 0.0316, 0.5665, 0.6151], ["Si", 0.771, 0.1655, 0.8049], ["Si", 0.1736, 0.0551, 0.9412], ["O", 0.0932, 0.2957, 0.5609], ["O", 0.4796, 0.0895, 0.9498], ["O", 0.6034, 0.1721, 0.2366], ["Si", 0.3253, 0.3724, 0.8592], ["Ta", 0.8798, 0.0035, 0.3785], ["O", 0.8596, 0.9172, 0.9115], ["Si", 0.4871, 0.5532, 0.4705], ["O", 0.9752, 0.6729, 0.3564], ["O", 0.5564, 0.7727, 0.1289], ["Si", 0.3241, 0.0354, 0.1459], ["O", 0.3699, 0.3527, 0.7342], ["O", 0.727, 0.7648, 0.8187], ["O", 0.3768, 0.1212, 0.5833], ["Si", 0.9849, 0.9154, 0.8411], ["Ta", 0.4455, 0.2459, 0.6349], ["O", 0.8763, 0.5284, 0.0881], ["Si", 0.0085, 0.232, 0.8781], ["O", 0.091, 0.159, 0.9438], ["O", 0.7685, 0.2887, 0.1648], ["O", 0.4945, 0.639, 0.8109], ["O", 0.7479, 0.4032, 0.9668], ["O", 0.9158, 0.953, 0.5189], ["O", 0.4427, 0.3095, 0.3057], ["O", 0.2144, 0.5296, 0.0728], ["Si", 0.8924, 0.7378, 0.28], ["O", 0.9793, 0.9723, 0.7271], ["O", 0.55, 0.5937, 0.0026], ["O", 0.2619, 0.0053, 0.2586], ["Si", 0.6691, 0.6055, 0.3136], ["O", 0.2424, 0.7955, 0.7356], ["O", 0.894, 0.1921, 0.4955], ["Si", 0.4978, 0.5431, 0.8958], ["Si", 0.5149, 0.8703, 0.0589], ["O", 0.4536, 0.5942, 0.5914], ["O", 0.4827, 0.8121, 0.9449], ["O", 0.7219, 0.2786, 0.3805], ["Ta", 0.5668, 0.7963, 0.8133], ["O", 0.8938, 0.5604, 0.6244], ["O", 0.3411, 0.8077, 0.3121], ["O", 0.9708, 0.785, 0.8203], ["O", 0.8994, 0.1673, 0.8414], ["Si", 0.47, 0.1848, 0.2711]]}, "run_times": ["r²SCAN and HSE06 on the channel's crystal in our DFT code (8 atoms): 8 s on 16 vCPUs (Intel Xeon).", "melt, quench and vibrations of the glass with PET-MAD, 6 runs (124 atoms): 1,035 to 2,204 s each on 4 vCPUs (AMD EPYC, Intel Xeon).", "r²SCAN relaxation of the glass in our DFT code, 6 runs (124 atoms): 179 to 843 s each on 16 vCPUs (AMD EPYC).", "levels of the glass in our DFT code, once with HSE06 and twice with dielectric-dependent PBE0, 6 runs (124 atoms): 319 to 1,192 s each on 16 vCPUs (AMD EPYC, Intel Xeon).", "melt and quench of the insulator on the channel with PET-MAD, 10 runs (273 atoms): 682 to 2,113 s each on 16 vCPUs (AMD EPYC, Intel Xeon).", "r²SCAN relaxation of the stack in our DFT code, 10 runs (369 atoms): 154 to 502 s each on 16 vCPUs (AMD EPYC, Intel Xeon)."]}